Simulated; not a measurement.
{"formula": "Ti2PtAgAl2", "space_group": "P-6m2", "property": "relaxed structure and formation energy", "method": {"name": "r²SCAN", "program": "dft", "known_error": "On alloys and other crystals with few anions or none in our tests, it missed measured formation enthalpies by 0.05 eV per atom and volumes by 1.5% on average. Its competing phases and elements may have used any of our builds. Put on one zero, their energies agreed within 0.13 meV per atom in nine of ten, but about one magnetic run in fifty ended in another state."}, "notes": ["A learned potential took the relaxation's first steps, and DFT finished it. No distortion of lower symmetry was looked for, except any that an order of spins or orbitals brings, so the crystal may be unstable against one.", "The values with spin–orbit coupling rest on a further run, with no atom moved and the spins started along c. All the others leave it out.", "The hull is built from a list of measured and predicted phases of these elements, in the same method. Most of those were relaxed by a learned potential and then loosely by DFT, which in a few left the potential's cell as it was.", "In our tests the cohesive energies of 22 transition metals missed by 0.4 eV per atom on average, and a compound carries its elements' errors in proportion.", "The states at the Fermi level are averaged over about 0.1 eV.", "A label such as Al1 counts that element's sites, in the structure's order.", "The formation energy is relative to ω-Ti (lower in r²SCAN than its usual form), fcc Pt, fcc Ag and fcc Al.", "Our list of phases has no other structure of this formula, so none was compared.", "r²SCAN can give a metal moments that are too large, or that the real one lacks, and can choose the wrong order."], "caution": "Some of these results are doubtful; see the notes after them.", "structure": {"cell": {"a": 4.411, "c": 5.68}, "sites": [["Ti", "2g", 0, 0, 0.2403], ["Pt", "1c", "1/3", "2/3", 0], ["Ag", "1f", "2/3", "1/3", 0.5], ["Al", "1d", "1/3", "2/3", 0.5], ["Al", "1e", "2/3", "1/3", 0]], "relaxed_in": "r²SCAN", "before_relaxation": {"source": "a calculated one from the Open Quantum Materials Database", "space_group": "P-6m2", "cell": {"a": 4.467, "c": 5.53}, "sites": [["Ti", "2g", 0, 0, 0.2427], ["Pt", "1c", "1/3", "2/3", 0], ["Ag", "1f", "2/3", "1/3", 0.5], ["Al", "1d", "1/3", "2/3", 0.5], ["Al", "1e", "2/3", "1/3", 0]]}}, "values": {"formation_energy_eV_per_atom": -0.581, "energy_above_hull_meV_per_atom": 67, "cohesive_energy_eV_per_atom": 4.77, "band_gap_eV": 0.0, "states_at_fermi_level_per_eV_per_atom": 0.44, "unenhanced_sommerfeld_coefficient_mJ_per_K2_per_mol_of_atoms": 1.04, "density_g_per_cm3": 7.85, "volume_Å3_per_atom": 15.95, "magnetic_order": "ferromagnetic", "kind_of_order_is_decided_in_this_method": false, "net_moment_μB_per_formula_unit": 1.8, "formation_energy_with_spin_orbit_eV_per_atom": -0.581, "band_gap_with_spin_orbit_eV": 0.0, "states_at_fermi_level_with_spin_orbit_per_eV_per_atom": 0.44, "dimensions_of_bonding": 3, "is_polar": false, "nearest_neighbours_Å": {"Ag–Al": 2.55, "Pt–Al": 2.55, "Ti–Ti": 2.73}, "neighbours": {"Ti": "2 Ti at 2.73 and 2.95 Å, 3 Pt at 2.89 Å, 6 Al (3 at 2.89 and 3 at 2.94 Å) and 3 Ag at 2.94 Å", "Pt": "5 Al (3 at 2.55 and 2 at 2.84 Å) and 6 Ti at 2.89 Å", "Ag": "5 Al (3 at 2.55 and 2 at 2.84 Å) and 6 Ti at 2.94 Å", "Al1": "3 Ag at 2.55 Å, 2 Pt at 2.84 Å and 6 Ti at 2.94 Å", "Al2": "3 Pt at 2.55 Å, 2 Ag at 2.84 Å and 6 Ti at 2.89 Å"}, "shortest_distances_of_other_pairs_Å": {"Pt–Ag": 3.81, "Al–Al": 3.81}, "lowest_mixture_of_other_formulas": [{"formula": "Ti2PtAl3", "space_group": "P6_3/mmc", "share_of_atoms": 0.458, "formation_energy_eV_per_atom": -0.762, "structure_is_from": "Alexandria"}, {"formula": "Ti8Pt7Al15", "space_group": "Imm2", "share_of_atoms": 0.208, "formation_energy_eV_per_atom": -0.88, "structure_is_by_analogy": true}, {"formula": "Ti3Pt", "space_group": "Pm-3n", "share_of_atoms": 0.167, "formation_energy_eV_per_atom": -0.694, "structure_is_from": "the Materials Project"}, {"formula": "Ag", "share_of_atoms": 0.167}], "energy_above_that_mixture_meV_per_atom": 67}, "notes_on_the_results": {"notes": ["The magnetic order is undecided, since the lowest states are too close to rank with confidence."]}, "run_times": {"relaxation_and_ground_state": ["The learned potential PET-MAD, first guess at the structure, which DFT may not use (6 atoms): 13 s on 4 vCPUs (AMD EPYC).", "r²SCAN single point, 10 runs: from 8 s (6 atoms, 100 k-points, spin-polarised) to 43 s (12 atoms, 324 k-points, spin-polarised, light settings) on 4 vCPUs (AMD EPYC), summing to 3.1 min.", "r²SCAN single point, 4 runs (12 atoms, spin-polarised): from 12 s (350 k-points, light settings) to 32 s (864 k-points) on 16 vCPUs (AMD EPYC), summing to 93 s.", "r²SCAN relaxation, 3 runs (spin-polarised, 5 steps): from 13 s (6 atoms, 567 k-points) to 53 s (12 atoms, 864 k-points) on 16 vCPUs (AMD EPYC), summing to 95 s.", "r²SCAN single point (6 atoms, 567 k-points, spin-polarised, light settings): 94 s on 4 vCPUs (AMD EPYC).", "r²SCAN single point, 2 runs (12 atoms, spin-polarised, light settings): 39 s (432 k-points) and 80 s (350 k-points) on 16 vCPUs (AMD EPYC).", "r²SCAN single point with band energies (6 atoms, 12×12×12 k-mesh, bands at 201 k-points, spin-polarised): 19 s on 16 vCPUs (AMD EPYC).", "r²SCAN single point with density of states (6 atoms, 245 k-points, 1,960-point k-mesh for the density of states, spin-polarised): 17 s on 4 vCPUs (AMD EPYC).", "r²SCAN+SOC single point with density of states (6 atoms, 245 k-points, 1,960-point k-mesh for the density of states): 19 s on 16 vCPUs (AMD EPYC).", "Together these used 1.9 vCPU-hours."]}}